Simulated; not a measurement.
{"formula": "AlVTe2O8", "space_group": "P2_1/c", "property": "relaxed structure and ground state", "method": {"name": "LAK", "program": "VASP 6.6.1", "in_general": "The crystal is relaxed with density functional theory in VASP, a plane-wave PAW code, using LAK, a meta-GGA functional, with spin. DFT starts from a learned potential's guess (PET-MAD or PET-OMat) where that lies near the starting structure, and from the starting structure too where the guess goes far. A few collinear magnetic orders are tried wherever a moment survives, and the relaxation keeps the starting symmetry unless such an order lowers it. All this is at 0 K, for perfectly ordered crystals, without zero-point energy, spin–orbit coupling, a Hubbard U or long-range dispersion forces. VASP gives the energies, forces and stresses, and our own optimiser moves the atoms and the cell, with the stress corrected for the finite cutoff."}, "structure": {"cell": {"a": 8.111, "b": 4.833, "c": 17.802, "beta": 112.71}, "sites": [["Al", "4e", 0.01, 0.2534, 0.1751], ["V", "4e", 0.2711, 0.2301, 0.4284], ["Te", "4e", 0.2086, 0.6647, 0.0712], ["Te", "4e", 0.323, 0.7313, 0.7787], ["O", "4e", 0.0392, 0.0762, 0.5833], ["O", "4e", 0.1017, 0.0386, 0.9006], ["O", "4e", 0.0987, 0.5718, 0.2507], ["O", "4e", 0.2143, 0.5617, 0.8609], ["O", "4e", 0.2241, 0.0761, 0.2135], ["O", "4e", 0.3257, 0.1135, 0.533], ["O", "4e", 0.3711, 0.6143, 0.1811], ["O", "4e", 0.4431, 0.1287, 0.9191]], "relaxed_in": "LAK", "starting_structure": "a measured one from the Crystallography Open Database", "before_relaxation": {"space_group": "P2_1/c", "cell": {"a": 7.935, "b": 4.841, "c": 17.697, "beta": 112.86}, "sites": [["Al", "4e", 0.0121, 0.2488, 0.1756], ["V", "4e", 0.2713, 0.2241, 0.4285], ["Te", "4e", 0.2065, 0.6642, 0.0697], ["Te", "4e", 0.3295, 0.7344, 0.7791], ["O", "4e", 0.0339, 0.0806, 0.5798], ["O", "4e", 0.0967, 0.0465, 0.9007], ["O", "4e", 0.0995, 0.5707, 0.2507], ["O", "4e", 0.2224, 0.5689, 0.8616], ["O", "4e", 0.2324, 0.0759, 0.2144], ["O", "4e", 0.3317, 0.1088, 0.534], ["O", "4e", 0.3723, 0.6117, 0.1797], ["O", "4e", 0.4444, 0.1263, 0.9202]]}}, "values": {"volume_Å3_per_atom": 13.41, "density_g_per_cm3": 4.76, "formation_energy_eV_per_atom": -2.022, "band_gap_eV": 3.13, "least_direct_gap_eV": 3.15, "magnetic_order": "none"}, "measured": ["Measured at 298 K: a = 7.935 Å, b = 4.841 Å, c = 17.697 Å and β = 112.86° (Bae et al., Inorganic Chemistry, 2016; COD 4344686). The relaxed volume is 2.8% larger. In the measured cell, the relaxed fractional coordinates put every atom within 0.07 Å of its measured place."], "notes_on_the_results": {"notes": ["Relaxed AlVTe₂O₈: space group P2_1/c, 48 atoms in the primitive cell, 13.41 Å³ per atom, 4.76 g/cm³", "Neighbours: Al has 6 O at 1.82 to 2.05 Å [AlO₆ octahedron, uneven bonds, angles 80 to 98°]. V has 4 O at 1.62 to 1.83 Å [VO₄ tetrahedron, uneven bonds]. Te1 has 3 O (1 at 1.88, 1 at 1.91 and 1 at 1.92 Å) [TeO₃ trigonal pyramid]. Te2 has 4 O at 1.87 to 2.14 Å. O1 and O5 have 1 Te at 1.87 to 1.88 Å and 1 Al at 1.82 to 1.92 Å (Te–O–Al 134 to 137°). O2 has 1 V at 1.69 Å and 1 Al at 1.92 Å (V–O–Al 143°). O3 has 1 Te at 1.94 Å and 2 Al at 1.99 and 2.05 Å. O4 has 1 V at 1.79 Å, 1 Al at 1.90 Å (V–O–Al 124°) and 1 Te at 2.14 Å. O6 has 1 V at 1.83 Å and 1 Te at 1.92 Å (V–O–Te 128°). O7 has 2 Te at 1.91 and 2.06 Å (123° apart). O8 has 1 V at 1.62 Å. The shortest Al–V distance is 3.26 Å and Al–Al 3.65 Å.", "The strongest bonds, judged by their lengths, form layers, and the shortest contact between those is Te–O at 2.84 Å.", "Formation energy: −2.022 eV per atom, from fcc Al (space group Fm-3m), bcc V (space group Im-3m, antiferromagnetic in LAK, unlike the real metal), trigonal Te (space group P3_121) and O₂ molecules.", "Magnetism: no moments survive from a start with parallel spins.", "Band gap (LAK): 3.13 eV, indirect, from a point near k = (0.34, 0, −0.47) to the zone-boundary point k = (0.5, 0, 0). At their nearest, the two edges' k-points lie 0.20 Å⁻¹ apart. The least direct gap is 3.15 eV, at a point near k = (0.42, 0, −0.59). Here k is in the reciprocal axes of the conventional cell."]}, "run_times": {"this_calculation": ["The learned potential PET-OMat, first guess at the structure, which DFT may not use (48 atoms): 19 s on 4 vCPUs (AMD EPYC).", "VASP, LAK single point (48 atoms, 8 k-points, spin-polarised, light settings): 11 min on 16 vCPUs (Intel Xeon).", "The learned potential PET-OMat, finite-difference Hessian to precondition DFT's relaxation, 2 runs (48 atoms): 13 to 14 s each on 4 vCPUs (Intel Xeon).", "VASP, LAK relaxation (48 atoms, 8 k-points, 9 steps): 38 min on 16 vCPUs (Intel Xeon).", "VASP, LAK relaxation (48 atoms, 36 k-points, 3 steps): 35 min on 32 vCPUs (AMD EPYC).", "VASP, LAK single point with band energies (48 atoms, 16 k-points, bands at 85 k-points): 55 min on 16 vCPUs (AMD EPYC).", "Together these used 47 vCPU-hours."]}}